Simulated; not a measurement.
{"formula": "Pu2RhCu3", "space_group": "R-3m", "property": "magnetic ground state among collinear orders", "method": {"name": "r²SCAN", "program": "dft", "known_error": "On compounds of Ce, Yb and the actinides in our tests, it told rightly whether a magnet has a net moment or is an antiferromagnet in 29 of 41, and gave moments to 30 of 43 that have no magnetic order."}, "notes": ["The moments are spins alone, and a site's is that within a sphere whose radius is about 0.4 of its atom's shortest bond.", "The values with spin–orbit coupling rest on a further run, with no atom moved and the spins started along c. All the others leave it out. A small change in an actinide's spin doesn't show that the coupling matters little.", "One compound that might be among its lowest competing phases, Pu₃₁Rh₂₀ (space group I4/mcm, with 102 atoms in its primitive cell), went uncalculated, so the energy above the hull may be too low.", "A partly filled 5f shell has several states in r²SCAN, and a calculation can end in one that is up to 0.1 eV per atom above the lowest, with another gap and another ranking of the magnetic orders. In our tests, r²SCAN's volumes for metals with moments on plutonium ran from 6% too small to 10% too large.", "The moments on plutonium are the spins alone, without the orbital moment, which opposes the spin and is usually as large or larger. The real moments on plutonium, and their order, may be quite different, and in many such metals they vanish. With five 5f electrons plutonium's real moment is about 1 μB at most, and with six it is zero, so a larger spin here doesn't mean a larger real moment.", "The fillings of the 5f orbitals in these states weren't compared, so some of the difference between them may not be a coupling of the spins.", "DFT can miss strong correlation in the 5f bands of plutonium, so the real states at the Fermi level may be quite different.", "r²SCAN can give a metal moments that are too large, or that the real one lacks, and can choose the wrong order."], "caution": "Some of these results are doubtful; see the notes after them.", "values": {"magnetic_order": "antiferromagnetic", "kind_of_order_is_decided_in_this_method": true, "net_moment_μB_per_formula_unit": 0.0, "site_moments_μB": {"Pu": [4.92, -4.92], "Rh": [0.05, -0.05]}, "with_spin_orbit": {"sizes_of_spin_moments_μB": {"Pu": 4.68}}, "without_it_on_the_same_k_points": {"sizes_of_spin_moments_μB": {"Pu": 4.93}}, "list_of_orders": [{"order": "the ground state's order (spins opposed in 2/3 of the Pu–Pu pairs at 3.13 Å and none at 3.42 Å)", "energy_meV_per_magnetic_atom": -34}, {"order": "spins opposed in 1/3 of the Pu–Pu pairs at 3.13 Å and all at 3.42 Å", "energy_meV_per_magnetic_atom": -11.2}, {"order": "parallel spins", "energy_meV_per_magnetic_atom": 0}, {"order": "spins opposed in 1/3 of the Pu–Pu pairs at 3.13 Å and none at 3.42 Å", "energy_meV_per_magnetic_atom": 18.7}, {"order": "spins opposed in all of the Pu–Pu pairs at 3.13 Å and none at 3.42 Å", "energy_meV_per_magnetic_atom": 22}]}, "structure": {"cell": {"a": 5.093, "c": 13.361}, "sites": [["Pu", "6c", 0, 0, 0.3735], ["Rh", "3a", 0, 0, 0], ["Cu", "9d", 0.5, 0, 0.5]], "relaxed_in": "r²SCAN", "starting_structure": "a calculated one from the Alexandria database"}, "ground_state": {"method": "r²SCAN", "program": "dft", "energy_above_hull_meV_per_atom": 7}, "notes_on_the_results": {"notes": ["By their coarse meshes of k-points, the list's energies can be several meV off.", "Spins are opposed in 2/3 of the Pu–Pu pairs at 3.13 Å and in none at 3.38 Å. The spins form alternating (110) layers, 2.5 Å apart.", "This is the lowest state found from eight collinear starts. The list's distances and energies, per Pu, are from rougher runs with fewer k-points, on the structure relaxed from parallel spins. With the two compared states relaxed and with the full k-points, this state lies 33 meV per Pu below parallel spins. The list leaves out further states, from +24 up.", "Spin–orbit coupling takes the ground state's density of states at the Fermi level from 0.81 to 1.02 per eV per atom. So large a change may come from a sharp peak, and is then unreliable."]}}